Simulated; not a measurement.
{"formula": "CaGe2O5", "space_group": "P-1", "property": "barrier to an ion's migration", "of": {"ion": "Ca", "charge": 2, "mechanism": "vacancy", "path": "the easiest"}, "method": {"name": "HSE06 in a supercell, on paths from nudged elastic bands in the learned potential PET-MAD", "program": "The DFT code, with UPET 0.3.1 and ASE 3.30 for the paths"}, "notes": ["The barrier is the least energy, above the lowest form of one isolated vacancy, at which the hops that were found join into an endless path. The energy to make the vacancy, its binding to other defects, and zero-point motion are left out.", "The supercell has 64 atoms and repeats every 7.8 Å, with the crystal's lattice held. The vacancy is made by removing Ca²⁺, against a uniform background charge, so no polaron goes with it. The lattice is r²SCAN's, and HSE06's own could give another barrier. The potential has no notion of charge, so its own energies may be those of another charge.", "The potential's own values and the size corrections come from structures that the learned potential PET-MAD relaxed and DFT didn't. The potential was trained on r²SCAN, and has no notion of charge.", "Each energy has its own size correction, for the strain between the defect and its periodic copies, which the potential finds in a cell of 320 atoms. By a sum over point charges, the charge's interaction with its copies makes the barrier too high by about 1.7 eV divided by the static permittivity, which wasn't calculated.", "HSE06 samples the supercell's whole zone with one special k-point.", "The search follows a limited number of forms and hops, and can miss a lower path.", "Fixed settings of the search for hops, unless a run says otherwise: BFGS relaxes the defect's forms to 0.015 eV/Å or for 150 steps, whichever comes first. A band starts with 5 to 9 images between its ends, and has springs of 1 eV/Å² and the improved tangent. FIRE moves it to 0.3 eV/Å or for 25 steps, and then, with its top image climbing and looser limits for the others, to 0.04 eV/Å or for 80 steps. A band that passes a resting place is split there. A top image that hasn't settled is then moved on its own, by BFGS. A hop is given up if its ends relax to other places, if over 0.12 eV/Å is left on its top image, or if an atom jumps over 2.2 Å between images. In a larger cell BFGS relaxes each form and saddle to 0.01 eV/Å or for 110 steps, with a saddle kept from moving along its band. Any band still running 120 minutes into the search is stopped, and so is any relaxation at 180 minutes.", "Fixed settings of DFT's correction of a hop: it takes up to 10 quasi-Newton steps, which start from the potential's force constants and move no atom over 0.2 Å. They end once the next is predicted to change the energy by under 0.02 eV, or 0.06 after the last that is allowed, and that change is added. A saddle whose first forces reach 0.15 eV/Å (rms) is also tested by a step off it, if any step is left. HSE06 takes its own such steps after the semilocal functional's, from that one's geometry and force constants wherever it has settled the cell.", "The remaining notes are on the crystal's structure and ground state.", "The gap in r²SCAN is typically 20 to 30% too narrow, by our tests."], "caution": "Some of these results are doubtful; see the notes after them.", "structure": {"cell": {"a": 5.424, "b": 5.536, "c": 6.882, "alpha": 105.19, "beta": 101.96, "gamma": 106.73}, "sites": [["Ca", "2i", 0.3387, 0.6807, 0.2308], ["Ge", "1a", 0, 0, 0], ["Ge", "1b", 0, 0, 0.5], ["Ge", "2i", 0.3113, 0.6807, 0.7421], ["O", "2i", 0.068, 0.9299, 0.2459], ["O", "2i", 0.0787, 0.6851, 0.8849], ["O", "2i", 0.2597, 0.3571, 0.5812], ["O", "2i", 0.3, 0.8867, 0.589], ["O", "2i", 0.3777, 0.2346, 0.0656]], "relaxed_in": "r²SCAN", "starting_structure": "a measured one from the Crystallography Open Database"}, "values": {"barrier_eV": 3.15, "path_crosses_the_crystal": "along a", "hops_calculated_in_DFT": [{"between": "two Ca sites", "length_Å": 4.26, "saddle_above_the_lowest_form_eV": 3.14}, {"between": "two Ca sites", "length_Å": 3.9, "saddle_above_the_lowest_form_eV": 3.15}], "neighbours_of_the_moving_ion": {"at_the_limiting_saddle": "4 O at 2.05 to 2.30 Å, 2 more O at 2.84 Å and 4 Ge at 2.95 to 3.18 Å", "nearest_other_atom_there": "O at 3.41 Å", "nearest_O_there_had_they_not_moved": "1.47 to 2.41 Å", "nearest_O_when_it_is_on_its_lattice_site": "7 at 2.29 to 2.52 Å"}, "size_correction_in_the_barrier_eV": 0.07, "by_the_learned_potential_alone": {"barrier_eV": 3.21, "energies_along_the_limiting_hop_without_size_correction_eV": [0.0, 0.31, 1.16, 2.27, 3.15, 2.31, 1.19, 0.3, 0.0], "limiting_hop_bows_by_Å": 0.2}}, "ground_state": {"method": "r²SCAN", "program": "dft", "energy_above_hull_meV_per_atom": 0, "magnetic_order": "none"}, "notes_on_the_results": {"notes": ["For comparison, r²SCAN by the DFT code puts the limiting saddle 3.27 eV above the same form of the vacancy, with the same correction for the cell's size, where HSE06 has 3.15.", "On the vacancy as r²SCAN had relaxed it, HSE06 found forces of 0.16 eV/Å (rms), and took 1 step, which moved atoms by up to 0.03 Å. On the saddle as r²SCAN had relaxed it, HSE06 found forces of 0.10 eV/Å (rms), and took 1 step, which moved atoms by up to 0.06 Å.", "HSE06's barrier was sought only for the easiest path. In the semilocal functional, the easiest path takes 3.24 eV, and joining hops into one network in all three directions takes 4.03 eV, by a calculation that rests partly on structures which only the potential relaxed. The search tries no hop longer than 5.3 Å, and the 4.03 eV hop is nearly that long, so it may have missed a lower path.", "The potential's own barrier is rough, as any over 3 eV is, since a potential learns few cells that are so squeezed.", "In the supercell the potential has 3.15 eV for the saddle that limits its own easiest path, and on the same structures, with no atom moved, a second potential, PET-OMat, has 3.18 eV."]}, "run_times": {"this_property": ["HSE06 single point, 7 runs: from 9 s (16 atoms, 18 k-points) to 30 s (63 atoms, 1 k-point, charged cell) on 16 vCPUs (AMD EPYC), summing to 2.9 min.", "r²SCAN single point, 8 runs: from 7 s (16 atoms, 18 k-points) to 18 s (63 atoms, 1 k-point, charged cell) on 4 vCPUs (AMD EPYC), summing to 2.0 min.", "The learned potential PET-MAD, relaxations and nudged elastic bands for a vacancy's hops (63 atoms, at least 4 paths, minima and saddles relaxed again with 319 atoms): 3.8 min on 16 vCPUs (AMD EPYC).", "The learned potential PET-MAD, finite-difference Hessian to precondition DFT's steps, 3 runs (63 atoms): 44 to 47 s each on 4 vCPUs (AMD EPYC), summing to 2.3 min.", "Together these used 2.1 vCPU-hours."]}}